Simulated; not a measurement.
{"formula": "Zr2Mo4C3As3", "space_group": "C2/c", "property": "orbital make-up of the electronic states", "method": {"name": "r²SCAN, with Löwdin's projections of the states", "program": "our DFT code", "known_error": "In our tests on 61 crystals, our DFT code and VASP agreed within 0.05 eV on a centre and 1 point on a share nine times in ten, but another choice of orbitals often changes a share by 10 to 60% of itself, and typically moves a centre by 0.1 eV, or by 0.3 for an early metal's d and 0.7 for a metal's p."}, "notes": ["Our DFT code projects the states on free atoms' orbitals, made orthogonal by Löwdin's method, and our own script averages over energy, so counts and shares are approximate.", "A shell's centre is the mean energy of the middle 80% of its filled states, over all its element's atoms, and its marks are the means around their 10% and 90% points. Its count includes its share of the bonds, so a formally empty shell has one too.", "Energies are from the Fermi level, and states are counted down to −17 eV. A shell may have gaps between its marks, so its centre is a mean and needn't be a level. Weight in a distant band can pull a mark far out, and the centre too.", "Densities of states are of both spins, and are converged to about 5%, except beside narrow peaks and in dips. Those at the Fermi level are averaged over about 0.1 eV, so beside a steep edge they take in its tail.", "The rest of the states lies in shells that aren't named, such as most elements' outer s, or in no orbital, as between the atoms. Most metals' empty p shells aren't projected on, so their neighbours' counts and shares take in part of that weight."], "values": {"filled_shells": {"Zr 4d": {"electrons_per_atom": 3.0, "centre_eV": null, "lower_mark_eV": null, "upper_mark_eV": -1.0}, "Mo 4d": {"electrons_per_atom": 5.1, "centre_eV": -3.5, "lower_mark_eV": null, "upper_mark_eV": -0.6}, "C 2p": {"electrons_per_atom": 3.2, "centre_eV": -4.74, "lower_mark_eV": -6.3, "upper_mark_eV": -2.7}, "As 4s": {"electrons_per_atom": 1.5, "centre_eV": -11.77, "lower_mark_eV": -13.2, "upper_mark_eV": -8.4}, "As 4p": {"electrons_per_atom": 3.6, "centre_eV": -3.89, "lower_mark_eV": -6.3, "upper_mark_eV": -1.3}}, "states_at_the_fermi_level_per_eV_per_atom": 0.44, "mean_states_per_eV_per_atom_in_ranges_from_the_fermi_level": {"−1.5 to 0 eV": 0.41, "−0.3 to 0 eV": 0.45, "0 to 0.3 eV": 0.47, "0 to 1.5 eV": 0.55}, "shares_at_the_fermi_level_percent": {"Mo 4d": 71, "Zr 4d": 11, "As 4p": 10, "C 2p": 5, "As 4s": 1, "the rest": 3}, "states_at_the_fermi_level_per_eV_per_atom_of_its_element": {"Zr 4d": 0.28, "Mo 4d": 0.93, "C 2p": 0.089, "As 4s": 0.012, "As 4p": 0.17}}, "structure": {"cell": {"a": 9.918, "b": 5.756, "c": 12.422, "beta": 105.26}, "sites": [["Zr", "8f", 0.0487, 0.0828, 0.8944], ["Mo", "8f", 0.1126, 0.4198, 0.0855], ["Mo", "8f", 0.2198, 0.4169, 0.4151], ["C", "4c", 0.25, 0.25, 0], ["C", "8f", 0.0829, 0.2498, 0.5002], ["As", "4e", 0, 0.555, 0.25], ["As", "8f", 0.1811, 0.0996, 0.2486]], "relaxed_in": "r²SCAN", "starting_structure": "a calculated one from the Open Quantum Materials Database"}, "ground_state": {"method": "r²SCAN", "program": "our DFT code", "energy_above_hull_meV_per_atom": 80, "magnetic_order": "none"}, "notes_on_the_results": {"notes": ["Part of Zr 4d lies far down, among the s bands, which pull its lower mark down to −9.7 eV, and can pull its centre too, which comes out at −3.80 eV, so neither is given as a value.", "Part of Mo 4d lies far down, among the s bands, which pull its lower mark down to −8.0 eV, so that isn't given as a value.", "Within 1.5 eV of the Fermi level the density of states, per eV and atom and averaged over about 0.1 eV, is highest (0.73) at the upper end of that range. Within 1.5 eV of the Fermi level it is lowest (0.32) at −0.70 eV."]}, "run_times": {"this_property": ["Our DFT code, r²SCAN single point with density of states (24 atoms, 147 k-points, 1,014-point k-mesh for the density of states): 3.0 min on 16 vCPUs (Intel Xeon)."]}}